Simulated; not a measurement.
{"formula": "Pt2Zn", "space_group": "P2/m", "property": "optical response and colour of a metal", "method": {"name": "r²SCAN", "program": "dft", "known_error": "In our tests on 21 metals, its reflectance near 633 nm missed the measured one by 4 percentage points in the median, but by 19 to 28 in copper, TiN and AuAl₂, and in an earlier test by 38 in VN."}, "notes": ["The spectrum is that of independent particles, without local fields or spin–orbit coupling. The free electrons' damping isn't calculated, but taken as 0.1 eV. The transitions between bands are smeared by 0.1 eV, and their lifetimes, which would smooth peaks and dips, are left out.", "A reflectance is a flat surface's at normal incidence, and the colour is that of its mirror reflection in daylight. They and ε are means over polarisations. The film is free-standing and has that mean ε, and the sunlight is AM1.5G. The sphere is far smaller than the wavelength, and a value for a range is a mean over photon energy.", "The lowest plasmon is taken as the first energy at which ε₁ rises through zero with an ε₂ under 2, or under 5 if that zero is sharp. The strongest peak of energy loss can lie far higher. Over 8 eV ε₁ often grazes zero, so the plasmon can be many eV wide, and another zero could have counted. Its energy hasn't been tested against measurement."], "structure": {"cell": {"a": 4.654, "b": 2.807, "c": 6.715, "beta": 94.7}, "sites": [["Pt", "1a", 0, 0, 0], ["Pt", "1e", 0.5, 0.5, 0], ["Pt", "2m", 0.294, 0, 0.6501], ["Zn", "2n", 0.1981, 0.5, 0.3247]], "relaxed_in": "r²SCAN", "starting_structure": "a calculated one from the Open Quantum Materials Database"}, "values": {"unscreened_plasma_energy_of_free_electrons_eV": 6.33, "least_unscreened_plasma_energy_over_polarisations_eV": 5.44, "polarisation_of_plasmon_and_onset": "in the direction in which the crystal conducts best", "lowest_plasmon_eV": 20.79, "interband_onset_eV": null, "reflectance_percent": {"450 nm": 58, "550 nm": 62, "633 nm": 64, "650 nm": 64}, "permittivity_at_633_nm": {"ε1": -8.3, "ε2": 20}, "interband_ε2": {"0.5 eV": 79, "0.75 eV": 44, "1 eV": 33, "1.25 eV": 25, "1.5 eV": 23, "2 eV": 19, "3 eV": 11, "5 eV": 5.9}, "plasmonic_quality_−ε1/ε2_at_633_nm": 0.41, "colour_CIELAB": {"L*": 83, "a*": 0, "b*": 3, "C*": 3}, "sunlight_absorbed_by_an_opaque_piece_percent": 31, "daylight_through_a_10_nm_film_percent": 23, "width_of_hyperbolic_range_eV": 0.0, "absorption_of_a_small_sphere_in_water_um2_per_um3": {"400 to 700 nm": 17, "700 to 1350 nm": 4.2}, "mean_interband_ε2_from_800_to_2500_nm": 37}, "ground_state": {"method": "r²SCAN", "program": "dft", "energy_above_hull_meV_per_atom": 0, "magnetic_order": "none"}, "notes_on_the_results": {"notes": ["The free electrons' plasma energy is 6.33 eV (7.3 along b, 6.1 at 19° from a and 5.4 at 14° from c). The plasmon is given for light polarised in the direction in which the crystal conducts best. That polarisation's ε₁ first rises through zero at 4.64 eV, but with an ε₂ of 5.8 that is too damped to count as a plasmon. The lowest zero that is sharp, or has little loss, is the plasmon at 20.79 eV.", "For light polarised in the direction in which the crystal conducts best, the ε₂ of the transitions between bands is already over 1 at 0.3 eV, the lowest energy that is looked at, so no onset is given. A clear window, in which it stays under 1 just above the plasmon, is looked for only where the plasmon lies under 5 eV.", "At 633 nm, depending on the polarisation, the reflectance runs from 60 to 67%, a contrast of 7 points.", "The absorption of a small sphere of it in water has no strong, clear peak between 0.5 and 5 eV, but rises to 66 μm² per μm³ by 5 eV. The sphere's plasmon needs ε₁ near −3.5 and a small ε₂.", "From 4.64 eV to 6.33 eV, ε₁ is negative for one polarisation and positive for another, and that is the widest of several such stretches. But to count as hyperbolic it has to be larger in size than ε₂ in both, and no such range is 0.05 eV wide. Within that stretch it comes nearest at 5.56 eV, where ε is −0.51 + 6.3i at 40° from a and 1.6 + 5.5i along b."]}, "run_times": {"this_property": ["r²SCAN single point with independent-particle optics (6 atoms, 700 k-points, 350-point k-mesh for the optics, 98 bands, k·p interpolation between the k-points): 77 s on 4 vCPUs (AMD EPYC)."]}}